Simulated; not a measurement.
{"formula": "SrMgNi4", "space_group": "F-43m", "property": "orbital make-up of the electronic states", "method": {"name": "r²SCAN, with Löwdin's projections of the states", "program": "our DFT code", "known_error": "In our tests on 61 crystals, our DFT code and VASP agreed within 0.05 eV on a centre and 1 point on a share nine times in ten, but another choice of orbitals often changes a share by 10 to 60% of itself, and typically moves a centre by 0.1 eV, or by 0.3 for an early metal's d and 0.7 for a metal's p."}, "notes": ["Our DFT code projects the states on free atoms' orbitals, made orthogonal by Löwdin's method, and our own script averages over energy, so counts and shares are approximate.", "A shell's centre is the mean energy of the middle 80% of its filled states, over all its element's atoms, and its marks are the means around their 10% and 90% points. Its count includes its share of the bonds, so a formally empty shell has one too.", "Energies are from the Fermi level, and states are counted down to −12 eV. A shell may have gaps between its marks, so its centre is a mean and needn't be a level. Weight in a distant band can pull a mark far out, and the centre too.", "Densities of states are of both spins, and are converged to about 5%, except beside narrow peaks and in dips. Those at the Fermi level are averaged over about 0.1 eV, so beside a steep edge they take in its tail.", "The rest of the states lies in shells that aren't named, such as most elements' outer s, or in no orbital, as between the atoms. Most metals' empty p shells aren't projected on, so their neighbours' counts and shares take in part of that weight.", "The empty d shell of Sr is projected on for the shares, and not for the counts.", "The d shell of Sr is wide enough to take in part of the neighbours' states, so its weight at the Fermi level can be too high."], "caution": "The crystal's structure or ground state is in some doubt; see the notes after the results.", "values": {"filled_shells": {"Ni 3d": {"electrons_per_atom": 9.0, "centre_eV": -1.65, "lower_mark_eV": -3.0, "upper_mark_eV": -0.5}}, "states_at_the_fermi_level_per_eV_per_atom": 0.7, "mean_states_per_eV_per_atom_in_ranges_from_the_fermi_level": {"−1.5 to 0 eV": 2.0, "−0.3 to 0 eV": 0.92, "0 to 0.3 eV": 0.77, "0 to 1.5 eV": 0.51}, "shares_at_the_fermi_level_percent": {"Ni 3d": 76, "Sr 4d": 10, "the rest": 14}, "states_at_the_fermi_level_per_eV_per_atom_of_its_element": {"Sr 4d": 0.42, "Ni 3d": 0.79}}, "structure": {"cell": {"a": 7.09}, "sites": [["Sr", "4a", 0, 0, 0], ["Mg", "4c", 0.25, 0.25, 0.25], ["Ni", "16e", 0.6235, 0.6235, 0.6235]], "relaxed_in": "r²SCAN", "starting_structure": "a calculated one from the Alexandria database"}, "ground_state": {"method": "r²SCAN", "program": "our DFT code", "energy_above_hull_meV_per_atom": 121, "magnetic_order": "ferromagnetic"}, "notes_on_the_results": {"notes": ["Within 1.5 eV of the Fermi level the density of states, per eV and atom and averaged over about 0.1 eV, is highest (3.37) at −1.10 eV. It stays above half of that from −2.63 to −0.53 eV, which reaches beyond those 1.5 eV. Within 1.5 eV of the Fermi level it is lowest (0.32) at +0.65 eV.", "The remaining notes are on the crystal's structure and ground state.", "DFT often gives a metal weak moments that the real one lacks, so this one's may not be real."]}, "run_times": {"this_property": ["Our DFT code, r²SCAN single point with density of states, 2 runs (6 atoms, 9×9×9 k-mesh, 16×16×16 k-mesh for the density of states, spin-polarised): 2.2 min each on 4 vCPUs (Intel Xeon).", "Of these, the runs added for the analysis of the shells (methods run: r²SCAN) used 8.8 vCPU-minutes.", "Of these, the runs added for the analysis of the Fermi level (methods run: r²SCAN) used 8.9 vCPU-minutes.", "A calculation may also rest on runs that weren't added for it."]}}